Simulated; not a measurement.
{"formula": "CaPt5", "space_group": "P6/mmm", "property": "surface energy and work function", "of": {"face": "(0 0 0 1)", "terminations": ["3 Pt, with CaPt2 at 2.19 Å beneath it as cut", "CaPt2, with 3 Pt at 2.19 Å beneath it as cut"]}, "method": {"name": "r²SCAN on a slab", "program": "dft", "known_error": "In our r²SCAN tests, work functions were 0.2 eV too low on average and up to 0.7 (37 faces of 16 crystals), and five elements' mean surface energies within 21% of measurement; compounds' are untested."}, "notes": ["The surface stress is rough: in our test on one face of a metal, it went from 0.8 to 1.9 N/m with the mesh and the thickness.", "The cut breaks 24.2 Ca–Pt (3.46 Å) and 24.2 Pt–Pt (2.68 Å) bonds per nm², for the two new faces together.", "The slab's two sides differ, so its energy and stress are their means, and any pair of numbers is in the order of the terminations.", "The slab is bare and stoichiometric. A learned potential (PET-OMat) chose its cut and starting positions, from which r²SCAN relaxed it, with its middle held. A reconstruction may have been missed, and no other thickness was tried.", "The values leave out spin–orbit coupling."], "values": {"mean_surface_energy_J_per_m2": 1.87, "work_function_eV": [5.56, 4.63], "mean_tensile_surface_stress_averaged_over_directions_N_per_m": 2.0, "outer_atoms_move_out_from_slab_middle_A": [{"Pt": -0.06}, {"Ca": -0.34, "Pt": 0.01}]}, "structure": {"cell": {"a": 5.352, "c": 4.385}, "sites": [["Ca", "1a", 0, 0, 0], ["Pt", "2c", "1/3", "2/3", 0], ["Pt", "3g", 0.5, 0, 0.5]], "relaxed_in": "r²SCAN", "starting_structure": "a calculated one from the Materials Project", "slab": {"atoms": 24, "thickness_A": 17.5, "surface_cell": {"a": 5.35, "b": 5.35, "gamma": 120.0}}}, "ground_state": {"method": "r²SCAN", "program": "dft", "energy_above_hull_meV_per_atom": 0, "magnetic_order": "none"}, "run_times": {"this_property": ["The learned potential PET-OMat, first guess at the structure, which DFT may not use (6 atoms): 13 s on 4 vCPUs (AMD EPYC).", "The learned potential PET-OMat, screening and relaxations of candidate slabs, 3 runs (at most 112 atoms): from 51 s (1 face) to 3.8 min (12 faces) on 16 vCPUs, summing to 5.8 min.", "r²SCAN relaxation in a fixed cell, 5 runs (cell with vacuum): from 17 s (24 atoms, 49 k-points, 4 steps) to 4.5 min (60 atoms, 24 k-points, 5 steps) on 16 vCPUs (AMD EPYC), summing to 11 min.", "r²SCAN single point, 6 runs: from 22 s (24 atoms, 121 k-points, cell with vacuum) to 5.0 min (60 atoms, 48 k-points, cell with vacuum) on 16 vCPUs (AMD EPYC), summing to 11 min.", "r²SCAN single point, 3 runs (6 atoms): from 12 s (1,815 k-points) to 50 s (2,541 k-points) on 4 vCPUs (AMD EPYC), summing to 1.8 min.", "Together these used 7.6 vCPU-hours.", "These runs were for 5 cuts of its faces together."]}}